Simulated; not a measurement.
{"formula": "Cu2MnAl", "space_group": "Fm-3m", "property": "relaxed structure and ground state", "method": {"name": "rev-vdW-DF2", "program": "VASP 6.6.1", "in_general": "The crystal is relaxed with density functional theory in VASP, a plane-wave PAW code, using rev-vdW-DF2, a nonlocal van der Waals functional, with spin. DFT starts from a learned potential's guess (PET-MAD or PET-OMat) where that lies near the starting structure, and from the starting structure too where the guess goes far. A few collinear magnetic orders are tried wherever a moment survives, and the relaxation keeps the starting symmetry unless such an order lowers it. All this is at 0 K, for perfectly ordered crystals, without zero-point energy, spin–orbit coupling or a Hubbard U. VASP gives the energies, forces and stresses, and our own optimiser moves the atoms and the cell, with the stress corrected for the finite cutoff.", "caveats": ["This functional's exchange is a GGA's, which makes a magnetic insulator's gap far too narrow, or closes it. In our test rev-vdW-DF2 gave NiCl₂ 1.0 eV, where HSE06 gave 4.2."]}, "notes": ["This functional's exchange is a GGA's, which makes a magnetic insulator's gap far too narrow, or closes it. In our test rev-vdW-DF2 gave NiCl₂ 1.0 eV, where HSE06 gave 4.2."], "structure": {"cell": {"a": 5.897}, "sites": [["Cu", "8c", 0.25, 0.25, 0.25], ["Mn", "4a", 0, 0, 0], ["Al", "4b", 0.5, 0.5, 0.5]], "relaxed_in": "rev-vdW-DF2", "starting_structure": "a measured one from the Crystallography Open Database", "before_relaxation": {"space_group": "Fm-3m", "cell": {"a": 5.95}, "sites": [["Cu", "8c", 0.25, 0.25, 0.25], ["Mn", "4a", 0, 0, 0], ["Al", "4b", 0.5, 0.5, 0.5]]}}, "values": {"volume_Å3_per_atom": 12.81, "density_g_per_cm3": 6.77, "formation_energy_eV_per_atom": -0.114, "band_gap_eV": 0.0, "magnetic_order": "ferromagnetic", "net_spin_moment_μB_per_formula_unit": 3.46, "largest_atomic_spin_moment_μB": 3.31}, "measured": ["Measured at an unlisted temperature: a = 5.950 Å (Wyckoff, The Structure of Crystals, second edition, 1931; COD 5910083). Cells that old were often given in kX units, and so may be 0.2% too short. The relaxed volume is 2.6% smaller."], "notes_on_the_results": {"notes": ["Relaxed Cu₂MnAl: space group Fm-3m, 4 atoms in the primitive cell, 12.81 Å³ per atom, 6.77 g/cm³", "Neighbours: Cu has 4 Mn at 2.55 Å, 4 Al at 2.55 Å and 6 Cu at 2.95 Å. Mn has 8 Cu at 2.55 Å and 6 Al at 2.95 Å. Al has 8 Cu at 2.55 Å and 6 Mn at 2.95 Å.", "Formation energy: −0.114 eV per atom, from fcc Cu (space group Fm-3m), antiferromagnetic γ-Mn (space group I4/mmm, not its usual form) and fcc Al (space group Fm-3m).", "Magnetism: ferromagnetic, with a net moment of 3.46 μB per formula unit (μ₀M = 0.788 T). The moments within atomic spheres, whose radii are about 0.4 of each atom's shortest bond and so grow with it, are Cu 0.05, Mn 3.31, Al −0.05 μB.", "This is the lowest state found from five collinear starts. On the structure relaxed from parallel spins, rougher runs with fewer k-points give the states these energies in meV per Mn, by the share of Mn–Mn pairs that are opposed: parallel, 0; 1/3 at 4.17 Å and 1/3 at 5.90 Å, +60; 2/3 at 4.17 Å and none at 5.90 Å, +139; half at 4.17 Å and all at 5.90 Å, +198. With each relaxed and with the full k-points, the best other state of short period lies 110 meV per Mn higher. An order that turns over less often, as with two layers up and two down, or unevenly, as with one spin in four, lies closer to parallel spins, at +57 meV per Mn with the full k-points, but isn't counted as the best other state. The list leaves out further states, from +221 up.", "Band gap (rev-vdW-DF2): none, so it is a metal. The density of states at the Fermi level, averaged over about 0.1 eV, is 0.33 per eV per atom. Its spin polarisation is 0%."]}, "run_times": {"this_calculation": ["VASP, rev-vdW-DF2 single point, 6 runs (spin-polarised): from 22 s (4 atoms, 432 k-points, light settings) to 2.5 min (8 atoms, 567 k-points) on 16 vCPUs, summing to 5.8 min.", "VASP, rev-vdW-DF2 single point, 3 runs (16 atoms, spin-polarised): from 1.7 min (128 k-points, light settings) to 4.0 min (256 k-points) on 32 vCPUs, summing to 7.8 min.", "The learned potential PET-OMat, finite-difference Hessian to precondition DFT's relaxation, 6 runs: from 9 s to 17 s (both of those: 4 atoms) on 4 vCPUs (Intel Xeon), summing to 75 s.", "VASP, rev-vdW-DF2 relaxation, 4 runs (spin-polarised): from 87 s (4 atoms, 7×7×7 k-mesh, 3 steps) to 5.1 min (8 atoms, 567 k-points, 3 steps) on 16 vCPUs, summing to 14 min.", "VASP, rev-vdW-DF2 relaxation, 2 runs (16 atoms, spin-polarised, 4 steps): 6.6 min (100 k-points) and 12 min (256 k-points) on 32 vCPUs (AMD EPYC).", "VASP, rev-vdW-DF2 single point with band energies (4 atoms, 13×13×13 k-mesh, bands at 96 k-points, spin-polarised): 2.3 min on 16 vCPUs (AMD EPYC).", "Together these used 20 vCPU-hours."]}}